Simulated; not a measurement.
{"subject": "Diffusion of one W adatom on Al(111) under 3% of biaxial tension", "series": ["Adatoms on Al(111) under 3% of biaxial tension, in which the adatom changes", "W adatoms on Al(111), under strain, in which the biaxial strain changes"], "substrate": "The cell has Al₆₄ and one adatom, in 11.62 × 11.62 Å at 60°, and is 22.4 Å high. It was cut from the fcc crystal (a = 3.990 Å in r²SCAN+rVV10), with close-packed rows along x, and its lowest 32 atoms are held. The clean slab was relaxed in each semilocal method, also from one random shake, which found nothing lower by over 0.02 eV. No other reconstruction was tried, whatever the real face does.", "method": {"r²SCAN+rVV10": "Plane-wave PAW in the DFT code, with a cutoff of 450 eV (the middle of a smooth one), 3 × 3 k-points centred on Γ, Gaussian smearing of 0.15 eV extrapolated to zero, and a dipole correction. Spin is collinear, with a free moment. Each site and saddle is converged to 0.03 eV/Å on DFT's own forces, and each saddle's DFT curvature along its path is negative or nearly zero, unless a doubt says otherwise. Forces had an SCF tolerance of 1e-6 eV an atom, which is looser than the default. Each energy had the default, and the program's search for lower electronic states.", "PBEsol": "Converged in the same way at its own lattice constant (+0.6%), with a cutoff of 420 eV. Its points began at r²SCAN+rVV10's, and it had no search of its own for other sites or paths.", "RPBE": "Converged in the same way at its own lattice constant (+1.9%), with a cutoff of 420 eV. Its points began at r²SCAN+rVV10's, and it had no search of its own for other sites or paths.", "search": "The learned potential PET-MAD-S v1.6.0, corrected to this case's 20 r²SCAN+rVV10 points, proposed the structures. From 6 unlike places it found 3 sites and traced 4 paths between sites, and 3 exchanges with one surface atom, of which DFT followed the lowest if it came within about 0.6 eV of the hops. Every energy here is DFT's, but which sites a saddle joins, and the stability of each point in other directions, rest on that corrected potential.", "left_out": "The energies have no zero-point or thermal part, and no spin–orbit coupling. The cell is neutral, and the surface has no defects but those named."}, "known_errors": ["No measurement on a strained, capped, alloyed or partly covered metal was compared. Against 87 measured barriers on flat faces, mostly of metals, r²SCAN+rVV10's median error is 26% (0.08 eV), more often too high than too low, which misses our mark of 20%. Between cases that share an adatom or a substrate and differ by over 0.1 eV, it has the right order in 169 of 186 pairs, with a mean error of 47% of the mean difference. The measurements have errors too, and those of different laboratories sometimes differ severalfold. On the 67 that all three have, the median errors are 25% in r²SCAN+rVV10, 26% in PBEsol and 19% in RPBE.", "Against 26 measured adsorption energies of metal atoms, nearly all on metals, r²SCAN+rVV10's median error is 26% (0.53 eV; always guessing the measured median gives 15%), and it binds too strongly in 21. That misses our mark of 10%.", "A harder search from other starts, begun on another potential, was made for 24 random cases of this sort. It changed none of 31 barriers by over 0.03 eV, and 2 more had a value in only one of the searches. Rearranged structures are only met by chance, and it met one over 0.1 eV below the usual search's lowest in 1 of those cases. In one its lowest site was 1.6 eV (20%) higher.", "In 15 random cases on flat metals, two more layers with a finer k-mesh and more vacuum changed barriers by a mean of 0.01 eV (2% of their mean size) and at most 0.03 eV, and adsorption energies by a mean of 0.04 eV (1% or less of their mean size) and at most 0.14 eV. In 1 case the larger cell gave no barrier. In one more the two cells' lowest sites were unlike structures, 2.8 eV apart.", "In 11 random cases on flat metals, a wider cell changed barriers by a mean of 0.01 eV (3% of their mean size) and at most 0.07 eV, and adsorption energies by a mean of 0.04 eV (1% of their mean size) and at most 0.11 eV. In one more the two cells' lowest sites were unlike structures, 1.1 eV apart."], "meanings": "An adsorption energy is from the clean slab and the free atom, and is negative where the atom binds. A barrier for hopping is the highest saddle on the lowest route that was found from the adatom's lowest site to a copy of it, less that site's energy. A structure counts as rearranged, and not as a site, if an atom of the slab has left its place, or if the adatom lies over 2 Å below where it would touch the slab from above (by covalent radii). In an exchange the adatom takes a surface atom's place, and that atom becomes the adatom. Its barrier also counts from the lowest site.", "energies_eV": {"barrier for hopping, in the easiest direction": {"r²SCAN+rVV10": 0.576, "PBEsol": 0.746, "RPBE": 0.683}, "barrier for exchange with a surface atom": {"r²SCAN+rVV10": 0.222, "PBEsol": 0.226, "RPBE": 0.23}, "adsorption energy": {"r²SCAN+rVV10": -4.151, "PBEsol": -5.326, "RPBE": -4.256}, "energy after an exchange, from the adatom's lowest site": {"r²SCAN+rVV10": -2.535}}, "agreement_between_methods": ["The barrier for hopping spans 0.170 eV among these 3 methods, or 25% of their mean size.", "The adsorption energy spans 1.175 eV among these 3 methods, or 26% of their mean size.", "Of the easiest hop and exchange, exchange is lower in r²SCAN+rVV10, PBEsol and RPBE.", "They agree on the sign of each energy that more than one of them gives."], "rates_per_second": {"about": "At 25, 100, 250 and 400 °C, for crossing one copy of that saddle from the site that its barrier counts from, by transition-state theory with no tunnelling or recrossing. The prefactors haven't been checked against measurements, and an error of 0.1 eV in a barrier changes a rate 49-fold at 25 °C and 5.6-fold at 400 °C.", "hopping, in the easiest direction": {"prefactor": "6.2e12, 7.8e12, 1.1e13, 1.4e13 (assumed to be kT/h, so these rates may be tenfold off or more)", "r²SCAN+rVV10": "1.1e3, 1.3e5, 3.1e7, 6.8e8", "PBEsol": "1.5e0, 6.5e2, 7.1e5, 3.6e7", "RPBE": "1.8e1, 4.6e3, 2.9e6, 1.1e8", "fastest_over_slowest": "7.5e2, 2.0e2, 43, 19"}, "exchange with a surface atom": {"prefactor": "6.2e12, 7.8e12, 1.1e13, 1.4e13 (assumed to be kT/h, so these rates may be tenfold off or more)", "r²SCAN+rVV10": "1.1e9, 7.8e9, 7.9e10, 3.1e11", "PBEsol": "9.4e8, 6.9e9, 7.2e10, 2.9e11", "RPBE": "8.0e8, 6.1e9, 6.6e10, 2.7e11", "fastest_over_slowest": "1.4, 1.3, 1.2, 1.1"}}, "routes_in_r²SCAN+rVV10": {"barrier for hopping, in the easiest direction": "Routes of this height span the whole plane. On the corrected potential one of them has 3 moves, of 0.7, 1.9 and 0.7 Å, and advances by (-2.9, 0.0) Å.", "barrier for exchange with a surface atom": "On the corrected potential the Al atom that is pushed out ends 1.9 Å from where the adatom was."}, "sites_and_saddles_in_r²SCAN+rVV10": {"lowest site": {"nearest_neighbours_A": "1 Al at 2.42, 1 Al at 2.48, 1 Al at 2.49, 1 Al at 2.72, 2 Al at 2.81", "height_over_the_clean_slab's_outermost_atom_A": 1.14, "most_displaced_atom_of_the_slab": "Al, by 0.83 Å", "adatom's_Hirshfeld_moment_muB": 1.02, "cell's_moment_muB": 1.3, "change_in_the_work_function_eV": -0.07, "atoms_around_the_adatom_A": "W 0.00 0.00 0.00; Al -1.80 1.04 -1.24; Al 0.61 -2.22 -0.92; Al 2.23 0.58 -0.92; Al 0.23 -0.13 -2.71; Al 0.37 2.62 -0.94; Al -2.08 -1.64 -0.94; Al 3.47 -2.00 -1.16"}, "saddle of the hop": {"energy_over_the_lowest_site_eV": 0.576, "place": "0.5 Å from an fcc hollow (above no atom of the second layer)", "nearest_neighbours_A": "1 Al at 2.43, 1 Al at 2.54, 1 Al at 2.58, 1 Al at 2.83", "height_over_the_clean_slab's_outermost_atom_A": 1.55, "most_displaced_atom_of_the_slab": "Al, by 0.62 Å", "adatom's_Hirshfeld_moment_muB": 2.02, "cell's_moment_muB": 2.32, "change_in_the_work_function_eV": -0.05, "adatom's_rough_share_of_the_motion_along_the_path": 0.32, "atoms_around_the_adatom_A": "W 0.00 0.00 0.00; Al 0.12 1.65 -1.78; Al -1.32 -1.65 -1.42; Al 1.47 -1.58 -1.41; Al -2.41 0.90 -1.16; Al 2.67 0.95 -1.24; Al -1.33 0.29 -3.74; Al 1.52 0.29 -3.76"}, "saddle of the exchange": {"energy_over_the_lowest_site_eV": 0.222, "nearest_neighbours_A": "1 Al at 2.46, 1 Al at 2.49, 1 Al at 2.50, 1 Al at 2.69, 1 Al at 2.73, 1 Al at 2.77", "height_over_the_clean_slab's_outermost_atom_A": 0.82, "most_displaced_atom_of_the_slab": "Al, by 1.35 Å, with its neighbours 1 W at 2.46, 1 Al at 2.52 Å", "adatom's_Hirshfeld_moment_muB": 1.31, "cell's_moment_muB": 1.53, "change_in_the_work_function_eV": 0.07, "adatom's_rough_share_of_the_motion_along_the_path": 0.27, "atoms_around_the_adatom_A": "W 0.00 0.00 0.00; Al -0.13 -2.24 -1.02; Al -1.54 1.84 -0.67; Al 1.58 1.82 -0.66; Al 0.05 0.59 -2.63; Al 2.51 -0.82 -0.72; Al -2.56 -0.78 -0.73; Al -1.49 -1.74 -3.17; Al 1.56 -1.81 -3.12"}, "end of the exchange": {"energy_over_the_lowest_site_eV": -2.535, "nearest_neighbours_A": "1 Al at 2.52, 4 Al at 2.54, 2 Al at 2.73, 1 Al at 2.81, 1 Al at 2.82", "height_over_the_clean_slab's_outermost_atom_A": -0.39, "most_displaced_atom_of_the_slab": "Al, by 1.54 Å, with its neighbours 1 W at 2.52 Å", "adatom's_Hirshfeld_moment_muB": 0.0, "change_in_the_work_function_eV": 0.0, "atoms_around_the_adatom_A": "W 0.00 0.00 0.00; Al 1.71 -0.98 1.57; Al -0.77 2.32 0.66; Al -2.40 -0.50 0.66; Al 0.91 1.30 -1.99; Al -0.67 -1.44 -1.99; Al -0.42 -2.67 0.39; Al 2.10 1.70 0.39; Al -1.94 1.12 -1.70; Al 2.08 -1.20 -1.47; Al 2.51 -3.22 0.53; Al 4.04 -0.56 0.53; Al -0.59 0.34 -4.08"}, "other site 1": {"energy_over_the_lowest_site_eV": 0.277, "place": "0.2 Å from a bridge", "nearest_neighbours_A": "2 Al at 2.46, 1 Al at 2.61, 1 Al at 2.70", "height_over_the_clean_slab's_outermost_atom_A": 1.63, "most_displaced_atom_of_the_slab": "Al, by 0.49 Å", "adatom's_Bader_charge_e": -2.18, "adatom's_Hirshfeld_moment_muB": 1.79, "cell's_moment_muB": 2.0, "change_in_the_work_function_eV": -0.14, "atoms_around_the_adatom_A": "W 0.00 0.00 0.00; Al 0.71 -1.71 -1.62; Al -1.12 1.47 -1.62; Al 1.89 1.09 -1.43; Al -2.02 -1.17 -1.35; Al 0.49 0.28 -3.76; Al 0.55 3.78 -1.63; Al 3.55 -1.41 -1.63"}}, "clean_surface": {"work_function_eV": {"r²SCAN+rVV10": 4.02, "PBEsol": 3.98, "RPBE": 3.85}}, "free_atom": {"moment_muB": {"r²SCAN+rVV10": 6.0, "PBEsol": 6.0, "RPBE": 6.0}, "note": "Each is that method's lowest state, while the real atom has 4 unpaired electrons (by ASE's table)."}, "notes_on_the_results": {"doubts": ["The methods give the adatom unlike spins at its lowest site, with 1.0 μB in r²SCAN+rVV10, 0.0 μB in PBEsol and 0.0 μB in RPBE."]}, "run_times": ["r²SCAN+rVV10 relaxation of a bulk metal in the DFT code (1 atoms): 7 s on 8 vCPUs (AMD EPYC).", "r²SCAN+rVV10 relaxation of a clean slab (64 atoms): 92 s on 16 vCPUs (AMD EPYC).", "search for sites and paths on the learned potential PET-MAD-S v1.6.0 (65 atoms): 249 s on 8 vCPUs (AMD EPYC).", "r²SCAN+rVV10 single points that steer the search in the DFT code, 5 runs (65 atoms): 8 to 12 s each on one H100.", "search for sites and paths on the learned potential PET-MAD-S v1.6.0, corrected to the DFT points so far, 3 runs (65 atoms): 137 to 242 s each on 8 vCPUs (AMD EPYC, Intel Xeon).", "r²SCAN+rVV10 points that settle a minimum, and its search for lower states, in the DFT code, 3 runs (65 atoms): 27 to 32 s each on one H100.", "r²SCAN+rVV10 points that settle a saddle, and its search for lower states, in the DFT code, 2 runs (65 atoms): 31 to 33 s each on one H100.", "r²SCAN+rVV10 single point of a clean slab, with the search for lower states, in the DFT code (64 atoms): 151 s on 16 vCPUs (AMD EPYC 9755).", "r²SCAN+rVV10 states of a free atom in the DFT code (1 atoms): 31 s on 8 vCPUs (AMD EPYC).", "PBEsol relaxation of a bulk metal in the DFT code (1 atoms): 5 s on 8 vCPUs (AMD EPYC).", "PBEsol relaxation of a clean slab, 2 runs (64 atoms): 7 to 57 s each on 16 vCPUs (AMD EPYC).", "PBEsol single point of a clean slab, with the search for lower states, in the DFT code (64 atoms): 96 s on 16 vCPUs (Intel Xeon 6975P-C).", "PBEsol states of a free atom in the DFT code (1 atoms): 13 s on 8 vCPUs (AMD EPYC).", "PBEsol points that settle a minimum, and its search for lower states, in the DFT code, 2 runs (65 atoms): 30 to 33 s each on one H100.", "PBEsol points that settle a saddle, and its search for lower states, in the DFT code, 2 runs (65 atoms): 39 to 41 s each on one H100.", "RPBE relaxation of a bulk metal in the DFT code (1 atoms): 6 s on 8 vCPUs (AMD EPYC).", "RPBE relaxation of a clean slab, 2 runs (64 atoms): 11 to 60 s each on 16 vCPUs (AMD EPYC, Intel Xeon).", "RPBE single point of a clean slab, with the search for lower states, in the DFT code (64 atoms): 108 s on 16 vCPUs (AMD EPYC 9755).", "RPBE states of a free atom in the DFT code (1 atoms): 13 s on 8 vCPUs (AMD EPYC).", "RPBE points that settle a minimum, and its search for lower states, in the DFT code, 2 runs (65 atoms): 29 to 46 s each on one H100.", "RPBE points that settle a saddle, and its search for lower states, in the DFT code, 2 runs (65 atoms): 45 to 68 s each on one H100."]}